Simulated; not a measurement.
{"formula": "LaScSi3", "space_group": "Cmcm", "property": "electric field gradients and quadrupole couplings", "method": {"name": "r²SCAN", "program": "dft", "known_error": "In our tests on 74 crystals, 83 quadrupole couplings of various elements lay typically 10% from the measured ones, and within 25% four times in five, though small ones can be far off."}, "notes": ["The gradients are for atoms at rest. Vzz is the tensor's principal value of largest size. A coupling is the size of eQVzz/h, for the isotope's tabulated quadrupole moment Q (Stone, IAEA, INDC(NDS)-0833, 2021). A site's number counts its element's sites in the structure's order."], "caution": "Some of these results are doubtful; see the notes after them.", "values": {"sites": {"La": {"Vzz_1e21_V_per_m2": -3.88, "asymmetry": 0.21, "isotope": "139La", "quadrupole_coupling_size_MHz": 19.3, "highest_NQR_line_MHz": 4.12}, "Sc": {"Vzz_1e21_V_per_m2": -1.5, "asymmetry": 0.48, "Vzz_axis": "along b (towards a neighbouring Si)", "isotope": "45Sc", "quadrupole_coupling_size_MHz": 8.0, "highest_NQR_line_MHz": 1.67}, "Si1": {"Vzz_1e21_V_per_m2": -4.08, "asymmetry": 0.49}, "Si2": {"Vzz_1e21_V_per_m2": -3.44, "asymmetry": 0.31}, "Si3": {"Vzz_1e21_V_per_m2": -2.25, "asymmetry": 0.32}}}, "structure": {"cell": {"a": 4.282, "b": 24.149, "c": 3.915}, "sites": [["La", "4c", 0, 0.0739, 0.25], ["Sc", "4c", 0, 0.7967, 0.25], ["Si", "4c", 0, 0.3742, 0.25], ["Si", "4c", 0, 0.4734, 0.25], ["Si", "4c", 0, 0.6845, 0.25]], "relaxed_in": "r²SCAN", "starting_structure": "a calculated one from the Alexandria database"}, "ground_state": {"method": "r²SCAN", "program": "dft", "energy_above_hull_meV_per_atom": 53, "magnetic_order": "none"}, "notes_on_the_results": {"notes": ["At La, Si1, Si2 and Si3, a coarser mesh of k-points may change the gradient by up to a quarter, or by 0.04 × 10²¹ V/m² where it is small."]}, "run_times": {"this_property": ["r²SCAN single point with electric field gradients, 2 runs (10 atoms): 10 s (900 k-points) and 22 s (2,080 k-points) on 16 vCPUs (AMD EPYC)."]}}